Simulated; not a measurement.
{"formula": "Sr2CoFeO6", "space_group": "I4/mmm", "property": "optical response and colour of a metal", "method": {"name": "r²SCAN+U (U = 2.3 eV on Co and 2.5 eV on Fe)", "program": "dft", "known_error": "In our tests on 21 metals, its reflectance near 633 nm missed the measured one by 4 percentage points in the median, but by 19 to 28 in copper, TiN and AuAl₂, and in an earlier test by 38 in VN."}, "notes": ["The spectrum is that of independent particles, without local fields or spin–orbit coupling. The free electrons' damping isn't calculated, but taken as 0.1 eV. The transitions between bands are smeared by 0.1 eV, and their lifetimes, which would smooth peaks and dips, are left out.", "A reflectance is a flat surface's at normal incidence, and the colour is that of its mirror reflection in daylight. They and ε are means over polarisations. The film is free-standing and has that mean ε, and the sunlight is AM1.5G. The sphere is far smaller than the wavelength, and a value for a range is a mean over photon energy. The dip is the lowest clear local minimum from 390 to 750 nm, and its place is only rough.", "These are the figures of the magnetic order that is given, and can change much with that order. The plasma energy and colour can be far off if the moments are false.", "The lowest plasmon is taken as the first energy at which ε₁ rises through zero with an ε₂ under 2, or under 5 if that zero is sharp. The strongest peak of energy loss can lie far higher.", "The remaining notes are on the crystal's structure and ground state.", "r²SCAN+U can choose the wrong magnetic order, or give one to a crystal that really has none."], "caution": "The crystal's structure or ground state is in some doubt; see the notes after the results.", "structure": {"cell": {"a": 5.492, "c": 7.56}, "sites": [["Sr", "4d", 0, 0.5, 0.25], ["Co", "2a", 0, 0, 0], ["Fe", "2b", 0, 0, 0.5], ["O", "4e", 0, 0, 0.2367], ["O", "8h", 0.2592, 0.2592, 0]], "relaxed_in": "r²SCAN+U (U = 2.3 eV on Co and 2.5 eV on Fe)", "starting_structure": "a calculated one from the Alexandria database"}, "values": {"unscreened_plasma_energy_of_free_electrons_eV": 2.22, "least_unscreened_plasma_energy_over_polarisations_eV": 2.04, "polarisation_of_plasmon_and_onset": "along c", "lowest_plasmon_eV": 4.04, "interband_onset_eV": null, "width_of_clear_window_above_plasmon_eV": 0.0, "reflectance_percent": {"450 nm": 37, "550 nm": 38, "633 nm": 34, "650 nm": 33}, "permittivity_at_633_nm": {"ε1": 4.4, "ε2": 9.4}, "dip_in_reflectance": {"wavelength_nm": 700, "reflectance_percent": 31}, "interband_ε2": {"0.5 eV": 23, "0.75 eV": 16, "1 eV": 13, "1.25 eV": 13, "1.5 eV": 7.9, "2 eV": 9.9, "3 eV": 6.3, "5 eV": 1.1}, "colour_CIELAB": {"L*": 67, "a*": -1, "b*": 0, "C*": 1}, "sunlight_absorbed_by_an_opaque_piece_percent": 60, "daylight_through_a_10_nm_film_percent": 44, "width_of_hyperbolic_range_eV": 0.0, "absorption_of_a_small_sphere_in_water_um2_per_um3": {"400 to 700 nm": 24, "700 to 1350 nm": 11}, "mean_interband_ε2_from_800_to_2500_nm": 14}, "ground_state": {"method": "r²SCAN+U", "program": "dft", "energy_above_hull_meV_per_atom": 32, "magnetic_order": "ferromagnetic"}, "notes_on_the_results": {"notes": ["The free electrons' plasma energy is 2.22 eV (2.0 across c and 2.6 along c). The plasmon is given for light polarised along c, where the crystal conducts best. That polarisation's ε₁ first rises through zero at 0.91 eV, but with an ε₂ of 7.1 that is too damped to count as a plasmon. The lowest zero that is sharp, or has little loss, is the plasmon at 4.04 eV. By axis, the lowest plasmons are: none under 8 eV (a zero at 0.40 eV is too damped) across c and 4.04 eV (a zero at 0.91 eV is too damped) along c.", "Up to 8 eV, the mean ε₂ of the transitions between bands has local peaks of 27 at 0.4 eV, 10 at 2.1 eV and 2.5 at 5.7 eV. For light polarised along c, the ε₂ of the transitions between bands is already over 1 at 0.3 eV, the lowest energy that is looked at, so no onset is given. But it falls under 1 higher up. Counting only energies below 5 eV, it stays there longest from 4.17 eV, and that stretch ends at 4.83 eV. It is over 1 at the plasmon, so no clear window, in which it would stay under 1, opens there.", "At 633 nm, by axis, ε is 2.9 + 6.6i across c and 7.4 + 15i along c. Depending on the polarisation, it reflects 29% across c and 44% along c, a contrast of 14 points by the unrounded values.", "Between 0.5 and 5 eV, a small sphere of it in water absorbs with its most prominent peak at 3.63 eV, where its cross-section for each volume is 89 μm² per μm³ and ε is −1.8 + 2.1i for the polarisation that absorbs most. The sphere's plasmon needs ε₁ near −3.5 and a small ε₂.", "From 2.14 eV to 3.25 eV, ε₁ is negative for one polarisation and positive for another, and that is the widest of several such stretches. But to count as hyperbolic it has to be larger in size than ε₂ in both, and no such range is 0.05 eV wide. Within that stretch it comes nearest at 2.69 eV, where ε is 3.8 + 6.6i across c and −4.0 + 7.1i along c.", "The remaining notes are on the crystal's structure and ground state.", "The Co and Fe ions lie on a symmetry axis and, by a rough count from the net moment, may have their d level partly filled, and no run started from a Jahn–Teller distortion that alternates from ion to ion. So r²SCAN+U could have missed a gap that needs such a distortion, or an order of the orbitals or charges.", "The crystal comes out as a metal with its U, which suits insulators: a U favours moments, and an order of charges or orbitals that would open a gap can be missed."]}, "run_times": {"this_property": ["r²SCAN+U single point with independent-particle optics (10 atoms, 1,024 k-points, 107 bands, k·p interpolation between the k-points, spin-polarised): 50 s on 16 vCPUs (AMD EPYC)."]}}